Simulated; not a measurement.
{"formula": "MnRh3Al2", "space_group": "P4/mmm", "property": "electric field gradients and quadrupole couplings", "method": {"name": "r²SCAN", "program": "dft", "known_error": "In our tests on 74 crystals, none a known magnet or with a U, 83 quadrupole couplings lay typically 10% from the measured ones, but small ones can be far off, and in four salts with nearly degenerate d orbitals Fe's Mössbauer splittings were mostly 1.6 to 3 times too large."}, "notes": ["The gradients are for atoms at rest. Vzz is the tensor's principal value of largest size. A coupling is the size of eQVzz/h, for the isotope's tabulated quadrupole moment Q (Stone, IAEA, INDC(NDS)-0833, 2021). A site's number counts its element's sites in the structure's order.", "The gradients are those of the magnetic state, whose order, uneven filling of the orbitals or slight distortion can give a site a gradient or an asymmetry that the structure's symmetry forbids. Where it makes a site's atoms differ, the largest is given. An NQR line leaves out the hyperfine field of that order, which would split it.", "The remaining notes are on the crystal's structure and ground state.", "r²SCAN can give a metal moments that are too large, or that the real one lacks, and can choose the wrong order."], "caution": "Some of these results are doubtful; see the notes after them.", "structure": {"cell": {"a": 2.998, "c": 9.016}, "sites": [["Mn", "1a", 0, 0, 0], ["Rh", "1d", 0.5, 0.5, 0.5], ["Rh", "2h", 0.5, 0.5, 0.1758], ["Al", "2g", 0, 0, 0.3322]], "relaxed_in": "r²SCAN", "starting_structure": "a calculated one from the Alexandria database"}, "values": {"sites": {"Mn": {"Vzz_1e21_V_per_m2": 0.57, "asymmetry": 0.0, "isotope": "55Mn", "quadrupole_coupling_size_MHz": 4.56, "highest_NQR_line_MHz": 1.37}, "Rh1": {"Vzz_1e21_V_per_m2": -2.37, "asymmetry": 0.0}, "Rh2": {"Vzz_1e21_V_per_m2": 2.19, "asymmetry": 0.0}, "Al": {"Vzz_1e21_V_per_m2": -0.17, "asymmetry": 0.0, "Vzz_axis": "along c", "isotope": "27Al", "quadrupole_coupling_size_MHz": 0.615, "highest_NQR_line_MHz": 0.184}}}, "ground_state": {"method": "r²SCAN", "program": "dft", "energy_above_hull_meV_per_atom": 15, "magnetic_order": "antiferromagnetic"}, "notes_on_the_results": {"notes": ["By Löwdin's projections, Al's p orbital along the axis of Vzz holds 0.78 electrons, and the two across it 0.72 each on average. These counts move charge from anions to cations, so they compare only between sites with like neighbours, and to about 0.03 electron. In our tests an imbalance of under 0.2 electron followed the gradient poorly.", "At Mn, Rh1 and Rh2, a coarser mesh of k-points may change the gradient by up to a quarter, or by 0.04 × 10²¹ V/m² where it is small.", "The remaining notes are on the crystal's structure and ground state.", "The crystal lies 15 meV per atom above another structure of this formula, one built by analogy with a form of MnNi₃Al₂, in space group P-3m1."]}, "run_times": {"this_property": ["r²SCAN single point with electric field gradients, 2 runs (12 atoms, spin-polarised): 23 s (576 k-points) and 37 s (1,156 k-points) on 16 vCPUs (AMD EPYC).", "r²SCAN single point (12 atoms, 576 k-points, spin-polarised): 20 s on 16 vCPUs (AMD EPYC).", "Together these used 21 vCPU-minutes."]}}